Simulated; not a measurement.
{"material": "TiAl₃ on AlP(110)", "family": "metallic compounds on III–V and II–VI semiconductors", "design": {"semiconductor": "AlP", "face": "(110)", "contact": "TiAl3"}, "name": "TiAl₃ on AlP(110)", "semiconductor": "AlP", "semiconductor_face": "(110)", "contact": "TiAl3", "contact_structure": "D0₂₂", "contact_space_group": "I4/mmm", "spin": "none, so any magnetic order is left out", "terminating_element": null, "segregated_element": null, "method": "Periodic cells of alternating semiconductor and contact, each with two interfaces and its own orientation of the contact, which takes the strain. The learned potential PET-MAD chose each cell's endings and arrangement. Our DFT code then relaxed all but the semiconductor's middle in r²SCAN (PAW, 480 eV). A barrier joins r²SCAN's Fermi level to the bulk's HSE06 band edges through the electrostatic potential in that middle, with spin–orbit coupling in the valence edge. It and the interface energy are means of the cell's two interfaces. The interface energy is against the bulk semiconductor and the strained contact, whose strain energy is the learned potential's, at the chemical potentials given, which are in the middle of any range that is left free, and against the pure element for any added atoms. That with no reservoir has each cell at the potentials that favour it least, of those that the two crystals allow. A relaxation has settled once its forces are under 0.12 eV/Å and the next step promises under 0.03 eV, or once they are under 0.35 eV/Å and two steps have gained under 0.03 eV.", "check_against_measurements": {"summary": "This method failed its comparison with measurements on such contacts. Against 47 published barriers of cleanly laid contacts on III–V crystals, nearly all pure metals and two on an antimony-covered face, it was 0.30 eV off (root mean square), and 0.19 eV too low on average. The difference between two contacts on one crystal was 0.22 eV off, which is worse than the 0.17 eV of predicting none, though the difference between two semiconductors under one metal did beat that. These compounds, the ordered alloys and interface energies are unchecked. So these values are this method's, and aren't known to be a real contact's.", "properties": {}}, "notes": ["every interface is clean and at 0 K; the search lets the outer 3 to 4 Å of each crystal mix, which for a reactive metal can take up most or all of the contact, as that may be only 11 Å thick", "the search is short and can miss the lowest arrangement, and the barriers have no image lowering or band bending", "the k-mesh is shifted to leave out the zone's centre, so states at a band's very edge aren't sampled; a negative barrier means that the Fermi level lies in the band, and its size is rough", "VASP supplied the band edges' small steps from the k-mesh to the true extrema, and the spin–orbit shift"], "electron_barrier_eV": 0.61, "hole_barrier_eV": 1.65, "hse06_band_gap_eV": 2.26, "interface_energy_J_per_m2": 1.4, "interface_energy_with_no_reservoir_J_per_m2": 1.51, "values_are": "means over the cells", "cells_without_a_result": 0, "barrier_standard_error_eV": 0.08, "barrier_standard_error_is": "from the 0.14 eV by which such a contact's cells usually scatter", "chemical_potentials_against_the_elements_eV": {"Al": -0.29, "P": -1.2, "Ti": -0.87}, "cells": [{"contact_face": "(112)", "contact_strains_percent": [1.9, 1.2], "area_angstrom2": 84.7, "formula": "Al114P60Ti18", "electron_barrier_eV": 0.62, "hole_barrier_eV": 1.63, "interface_energy_J_per_m2": 1.29, "k_mesh": [6, 2, 1], "largest_force_eV_per_angstrom": 0.092, "relaxation_settled": true, "thickest_mixed_layer_angstrom": 0.0, "contact_atoms": 72, "contact_atoms_over_3.6_angstrom_from_the_semiconductors": 48, "structure_from_the_learned_potential": {"lattice_angstrom": [[0.0, 5.472, 0.0], [-15.477, 0.0, 0.0], [-3.277, 2.726, 42.927]], "species": ["Al", "Al", "Al", "Al", "Al", "Al", "Al", "Al", "Al", "Ti", "Ti", "Ti", "Al", "Al", "Al", "Ti", "Al", "Al", "Al", "Ti", "Ti", "Al", "Al", "Al", "P", "P", "P", "Al", "P", "Al", "Al", "Al", "Al", "P", "Al", "Al", "P", "Al", "P", "P", "P", "P", "P", "P", "Al", "Al", "Al", "Al", "Al", "Al", "Al", "Al", "P", "P", "P", "P", "Al", "P", "Al", "P", "Al", "P", "Al", "P", "Al", "P", "Al", "P", "Al", "P", "Al", "P", "Al", "P", "Al", "P", "Al", "P", "Al", "P", "Al", "P", "Al", "P", "Al", "P", "Al", "P", "Al", "P", "Al", "P", "Al", "P", "Al", "P", "Al", "P", "Al", "P", "Al", "P", "Al", "P", "Al", "P", "Al", "P", "Al", "P", "Al", "P", "P", "P", "P", "P", "Al", "Al", "Al", "Al", "Al", "Al", "Al", "Al", "P", "P", "P", "P", "P", "P", "Al", "P", "Al", "Al", "P", "Al", "Al", "Al", "Al", "P", "Al", "P", "P", "P", "Al", "Al", "Al", "Ti", "Ti", "Al", "Al", "Al", "Ti", "Al", "Al", "Al", "Ti", "Ti", "Ti", "Al", "Al", "Al", "Al", "Al", "Al", "Al", "Al", "Al", "Al", "Al", "Al", "Al", "Al", "Al", "Al", "Al", "Al", "Ti", "Ti", "Ti", "Al", "Al", "Al", "Al", "Al", "Al", "Al", "Al", "Al", "Ti", "Ti", "Ti"], "cartesian_positions_angstrom": [[-6.462, 0.416, -18.155], [-9.048, 4.55, -18.098], [-3.896, 4.571, -18.087], [-9.08, 1.809, -18.091], [-3.91, 1.831, -18.066], [-11.618, 0.422, -18.082], [-1.318, 0.52, -18.065], [-14.217, 4.619, -18.027], [-14.208, 1.876, -18.0], [-6.43, 3.156, -18.01], [-1.299, 3.245, -17.952], [-11.585, 3.16, -17.946], [-7.535, 1.757, -15.981], [-7.567, 4.485, -15.921], [-2.476, 4.657, -15.878], [-5.097, 0.414, -15.874], [-12.607, 4.547, -15.844], [-12.712, 1.775, -15.774], [-2.491, 1.888, -15.767], [-10.098, 0.397, -15.795], [-15.386, 0.651, -15.744], [-15.262, 3.44, -15.659], [-4.975, 3.19, -15.606], [-9.982, 3.167, -15.592], [-5.765, 1.547, -13.691], [-13.66, 1.324, -13.564], [-9.802, 1.488, -13.582], [-7.758, 5.627, -13.572], [-1.76, 1.378, -13.509], [-3.753, 5.503, -13.547], [-11.689, 5.447, -13.495], [-0.024, 5.186, -13.379], [-5.768, 2.791, -11.677], [-7.731, 4.138, -11.705], [-13.555, 2.686, -11.603], [-9.681, 2.78, -11.614], [-3.829, 4.117, -11.634], [-1.897, 2.734, -11.572], [-11.632, 4.077, -11.584], [-15.448, 4.05, -11.408], [-5.8, 1.385, -9.75], [-9.658, 1.365, -9.712], [-1.942, 1.362, -9.652], [-13.519, 1.358, -9.651], [-7.724, 5.472, -9.713], [-3.871, 5.472, -9.674], [-11.597, 5.461, -9.651], [-15.468, 5.505, -9.556], [-5.804, 2.73, -7.767], [-9.656, 2.73, -7.75], [-1.945, 2.744, -7.718], [-13.525, 2.745, -7.718], [-7.729, 4.109, -7.773], [-3.88, 4.107, -7.747], [-11.585, 4.1, -7.727], [0.004, 4.092, -7.686], [-11.596, 0.004, -5.792], [-13.532, 1.365, -5.804], [-7.732, -0.006, -5.809], [-9.66, 1.368, -5.817], [-3.877, 0.001, -5.798], [-5.807, 1.372, -5.826], [0.002, 0.012, -5.775], [-1.941, 1.364, -5.803], [-9.673, 2.736, -3.869], [-11.608, 4.104, -3.869], [-5.804, 2.736, -3.869], [-7.738, 4.104, -3.869], [-1.935, 2.736, -3.869], [-3.869, 4.104, -3.869], [-13.542, 2.736, -3.869], [0.0, 4.104, -3.869], [-7.738, 0.0, -1.935], [-9.673, 1.368, -1.935], [-3.869, 0.0, -1.935], [-5.804, 1.368, -1.935], [0.0, 0.0, -1.935], [-1.935, 1.368, -1.935], [-11.608, 0.0, -1.935], [-13.542, 1.368, -1.935], [-5.804, 2.736, 0.0], [-7.738, 4.104, 0.0], [-1.935, 2.736, 0.0], [-3.869, 4.104, 0.0], [-13.542, 2.736, 0.0], [0.0, 4.104, 0.0], [-9.673, 2.736, 0.0], [-11.608, 4.104, 0.0], [-3.869, 0.0, 1.935], [-5.804, 1.368, 1.935], [0.0, 0.0, 1.935], [-1.935, 1.368, 1.935], [-11.608, 0.0, 1.935], [-13.542, 1.368, 1.935], [-7.738, 0.0, 1.935], [-9.673, 1.368, 1.935], [-1.935, 2.736, 3.869], [-3.869, 4.104, 3.869], [-13.542, 2.736, 3.869], [0.0, 4.104, 3.869], [-9.673, 2.736, 3.869], [-11.608, 4.104, 3.869], [-5.804, 2.736, 3.869], [-7.738, 4.104, 3.869], [-0.002, 0.008, 5.778], [-1.943, 1.361, 5.803], [-11.6, -0.003, 5.802], [-13.535, 1.361, 5.802], [-7.745, -0.01, 5.812], [-9.67, 1.368, 5.825], [-3.881, 0.0, 5.794], [-5.816, 1.364, 5.815], [-15.479, 4.084, 7.685], [-3.89, 4.092, 7.726], [-11.596, 4.099, 7.746], [-7.747, 4.1, 7.772], [-13.531, 2.735, 7.72], [-1.951, 2.736, 7.72], [-5.82, 2.721, 7.75], [-9.672, 2.721, 7.77], [-15.486, 5.492, 9.558], [-3.879, 5.449, 9.651], [-11.604, 5.458, 9.678], [-7.753, 5.459, 9.714], [-1.956, 1.345, 9.65], [-13.532, 1.35, 9.653], [-5.818, 1.352, 9.708], [-9.676, 1.373, 9.75], [-0.029, 4.032, 11.405], [-3.845, 4.059, 11.579], [-13.58, 2.718, 11.575], [-11.647, 4.101, 11.635], [-1.923, 2.67, 11.603], [-5.798, 2.766, 11.61], [-7.747, 4.122, 11.703], [-9.709, 2.774, 11.682], [-15.457, 5.168, 13.375], [-3.786, 5.424, 13.491], [-11.724, 5.489, 13.547], [-13.724, 1.359, 13.509], [-7.707, 5.612, 13.568], [-1.817, 1.308, 13.563], [-5.663, 1.468, 13.571], [-9.71, 1.522, 13.691], [-5.494, 3.156, 15.582], [-10.495, 3.187, 15.604], [-0.201, 3.426, 15.642], [-0.088, 0.64, 15.738], [-5.386, 0.387, 15.79], [-12.98, 1.877, 15.764], [-2.776, 1.761, 15.768], [-2.875, 4.53, 15.838], [-10.384, 0.412, 15.879], [-13.0, 4.645, 15.873], [-7.916, 4.472, 15.917], [-7.946, 1.751, 15.976], [-3.894, 3.151, 17.944], [-14.178, 3.236, 17.949], [-9.049, 3.148, 18.013], [-1.273, 1.866, 17.987], [-1.264, 4.609, 18.015], [-14.151, 0.512, 18.057], [-3.854, 0.413, 18.074], [-11.57, 1.823, 18.062], [-6.402, 1.8, 18.085], [-11.586, 4.563, 18.084], [-6.434, 4.539, 18.092], [-9.006, 0.408, 18.152], [-12.731, 3.194, 20.292], [-2.39, 3.207, 20.281], [-7.548, 3.171, 20.314], [-10.119, 4.533, 20.343], [-15.283, 4.578, 20.298], [-4.943, 4.553, 20.334], [-10.127, 1.816, 20.333], [-15.289, 1.849, 20.307], [-4.941, 1.828, 20.337], [-7.509, 0.438, 20.37], [-12.69, 0.46, 20.345], [-2.357, 0.476, 20.331], [-11.199, 0.437, 22.607], [-0.877, 0.471, 22.634], [-6.014, 0.458, 22.629], [-8.637, 1.797, 22.579], [-13.814, 1.818, 22.585], [-3.474, 1.842, 22.619], [-8.633, 4.551, 22.592], [-13.819, 4.563, 22.584], [-3.47, 4.584, 22.612], [-6.065, 3.196, 22.58], [-11.245, 3.176, 22.556], [-0.92, 3.212, 22.59]]}, "structure_relaxed_in_r2scan": {"lattice_angstrom": [[0.0, 5.472, 0.0], [-15.477, 0.0, 0.0], [-3.219, 2.726, 42.894]], "species": ["Al", "Al", "Al", "Al", "Al", "Al", "Al", "Al", "Al", "Ti", "Ti", "Ti", "Al", "Al", "Al", "Ti", "Al", "Al", "Al", "Ti", "Ti", "Al", "Al", "Al", "P", "P", "P", "Al", "P", "Al", "Al", "Al", "Al", "P", "Al", "Al", "P", "Al", "P", "P", "P", "P", "P", "P", "Al", "Al", "Al", "Al", "Al", "Al", "Al", "Al", "P", "P", "P", "P", "Al", "P", "Al", "P", "Al", "P", "Al", "P", "Al", "P", "Al", "P", "Al", "P", "Al", "P", "Al", "P", "Al", "P", "Al", "P", "Al", "P", "Al", "P", "Al", "P", "Al", "P", "Al", "P", "Al", "P", "Al", "P", "Al", "P", "Al", "P", "Al", "P", "Al", "P", "Al", "P", "Al", "P", "Al", "P", "Al", "P", "Al", "P", "Al", "P", "P", "P", "P", "P", "Al", "Al", "Al", "Al", "Al", "Al", "Al", "Al", "P", "P", "P", "P", "P", "P", "Al", "P", "Al", "Al", "P", "Al", "Al", "Al", "Al", "P", "Al", "P", "P", "P", "Al", "Al", "Al", "Ti", "Ti", "Al", "Al", "Al", "Ti", "Al", "Al", "Al", "Ti", "Ti", "Ti", "Al", "Al", "Al", "Al", "Al", "Al", "Al", "Al", "Al", "Al", "Al", "Al", "Al", "Al", "Al", "Al", "Al", "Al", "Ti", "Ti", "Ti", "Al", "Al", "Al", "Al", "Al", "Al", "Al", "Al", "Al", "Ti", "Ti", "Ti"], "cartesian_positions_angstrom": [[-6.47, 0.43, -18.151], [-9.081, 4.54, -18.098], [-3.938, 4.55, -18.066], [-9.102, 1.805, -18.112], [-3.94, 1.814, -18.071], [-11.618, 0.428, -18.066], [-1.322, 0.525, -18.039], [-14.236, 4.625, -18.019], [-14.234, 1.887, -18.0], [-6.463, 3.164, -18.043], [-1.327, 3.251, -17.967], [-11.61, 3.162, -17.962], [-7.555, 1.76, -16.014], [-7.578, 4.475, -15.947], [-2.508, 4.669, -15.877], [-5.098, 0.409, -15.873], [-12.602, 4.552, -15.838], [-12.734, 1.796, -15.783], [-2.497, 1.896, -15.791], [-10.091, 0.4, -15.79], [-15.39, 0.679, -15.733], [-15.24, 3.454, -15.663], [-4.956, 3.156, -15.668], [-9.976, 3.13, -15.62], [-5.767, 1.523, -13.67], [-13.62, 1.299, -13.549], [-9.813, 1.429, -13.553], [-7.74, 5.6, -13.589], [-1.738, 1.388, -13.523], [-3.745, 5.564, -13.54], [-11.682, 5.407, -13.484], [0.013, 5.203, -13.372], [-5.757, 2.794, -11.684], [-7.723, 4.134, -11.698], [-13.544, 2.674, -11.62], [-9.667, 2.766, -11.62], [-3.822, 4.135, -11.641], [-1.894, 2.742, -11.6], [-11.621, 4.054, -11.568], [-15.44, 4.043, -11.408], [-5.793, 1.393, -9.744], [-9.653, 1.364, -9.706], [-1.939, 1.374, -9.662], [-13.515, 1.358, -9.65], [-7.717, 5.475, -9.728], [-3.865, 5.478, -9.69], [-11.592, 5.458, -9.666], [-15.465, 5.51, -9.58], [-5.803, 2.73, -7.775], [-9.653, 2.729, -7.759], [-1.943, 2.746, -7.733], [-13.523, 2.746, -7.732], [-7.727, 4.113, -7.774], [-3.878, 4.112, -7.748], [-11.583, 4.103, -7.727], [0.004, 4.097, -7.694], [-11.595, 0.003, -5.801], [-13.533, 1.369, -5.801], [-7.731, -0.006, -5.819], [-9.66, 1.371, -5.811], [-3.876, 0.0, -5.808], [-5.805, 1.376, -5.819], [0.003, 0.01, -5.787], [-1.939, 1.368, -5.801], [-9.673, 2.736, -3.869], [-11.608, 4.104, -3.869], [-5.804, 2.736, -3.869], [-7.738, 4.104, -3.869], [-1.935, 2.736, -3.869], [-3.869, 4.104, -3.869], [-13.542, 2.736, -3.869], [0.0, 4.104, -3.869], [-7.738, 0.0, -1.935], [-9.673, 1.368, -1.935], [-3.869, 0.0, -1.935], [-5.804, 1.368, -1.935], [0.0, 0.0, -1.935], [-1.935, 1.368, -1.935], [-11.608, 0.0, -1.935], [-13.542, 1.368, -1.935], [-5.804, 2.736, 0.0], [-7.738, 4.104, 0.0], [-1.935, 2.736, 0.0], [-3.869, 4.104, 0.0], [-13.542, 2.736, 0.0], [0.0, 4.104, 0.0], [-9.673, 2.736, 0.0], [-11.608, 4.104, 0.0], [-3.869, 0.0, 1.935], [-5.804, 1.368, 1.935], [0.0, 0.0, 1.935], [-1.935, 1.368, 1.935], [-11.608, 0.0, 1.935], [-13.542, 1.368, 1.935], [-7.738, 0.0, 1.935], [-9.673, 1.368, 1.935], [-1.935, 2.736, 3.869], [-3.869, 4.104, 3.869], [-13.542, 2.736, 3.869], [0.0, 4.104, 3.869], [-9.673, 2.736, 3.869], [-11.608, 4.104, 3.869], [-5.804, 2.736, 3.869], [-7.738, 4.104, 3.869], [-0.002, 0.008, 5.788], [-1.944, 1.366, 5.8], [-11.601, -0.002, 5.81], [-13.537, 1.366, 5.801], [-7.746, -0.009, 5.82], [-9.672, 1.373, 5.818], [-3.882, 0.001, 5.802], [-5.817, 1.368, 5.81], [-15.481, 4.092, 7.694], [-3.894, 4.098, 7.727], [-11.599, 4.106, 7.749], [-7.75, 4.108, 7.775], [-13.534, 2.74, 7.734], [-1.954, 2.74, 7.733], [-5.824, 2.723, 7.76], [-9.674, 2.724, 7.776], [-15.489, 5.504, 9.583], [-3.885, 5.451, 9.668], [-11.612, 5.47, 9.692], [-7.76, 5.468, 9.73], [-1.962, 1.351, 9.651], [-13.538, 1.367, 9.662], [-5.825, 1.357, 9.707], [-9.684, 1.387, 9.746], [-0.04, 4.035, 11.41], [-3.858, 4.046, 11.57], [-13.585, 2.734, 11.602], [-11.658, 4.127, 11.643], [-1.935, 2.665, 11.623], [-5.812, 2.757, 11.622], [-7.756, 4.126, 11.701], [-9.722, 2.785, 11.687], [-15.494, 5.193, 13.375], [-3.8, 5.397, 13.489], [-11.737, 5.555, 13.543], [-13.744, 1.379, 13.523], [-7.741, 5.592, 13.593], [-1.862, 1.29, 13.553], [-5.668, 1.421, 13.557], [-9.715, 1.514, 13.673], [-5.514, 3.121, 15.621], [-10.531, 3.145, 15.672], [-0.245, 3.445, 15.665], [-0.099, 0.67, 15.737], [-5.398, 0.389, 15.792], [-12.992, 1.887, 15.792], [-2.756, 1.783, 15.786], [-2.887, 4.539, 15.842], [-10.39, 0.398, 15.878], [-12.981, 4.661, 15.879], [-7.91, 4.466, 15.95], [-7.936, 1.752, 16.015], [-3.883, 3.15, 17.965], [-14.164, 3.241, 17.971], [-9.029, 3.155, 18.046], [-1.258, 1.877, 18.004], [-1.256, 4.615, 18.022], [-14.168, 0.515, 18.042], [-3.873, 0.416, 18.069], [-11.552, 1.805, 18.074], [-6.392, 1.795, 18.116], [-11.555, 4.541, 18.07], [-6.411, 4.53, 18.102], [-9.021, 0.421, 18.154], [-12.717, 3.189, 20.291], [-2.376, 3.208, 20.293], [-7.529, 3.173, 20.328], [-10.106, 4.537, 20.331], [-15.27, 4.579, 20.292], [-4.919, 4.558, 20.332], [-10.113, 1.814, 20.334], [-15.275, 1.849, 20.298], [-4.92, 1.827, 20.338], [-7.502, 0.437, 20.36], [-12.694, 0.451, 20.32], [-2.353, 0.48, 20.312], [-11.19, 0.437, 22.572], [-0.866, 0.472, 22.606], [-6.001, 0.453, 22.608], [-8.612, 1.8, 22.568], [-13.799, 1.822, 22.568], [-3.447, 1.843, 22.608], [-8.606, 4.55, 22.565], [-13.798, 4.564, 22.561], [-3.443, 4.585, 22.601], [-6.024, 3.186, 22.579], [-11.215, 3.173, 22.54], [-0.888, 3.216, 22.587]]}}, {"contact_face": "(001)", "contact_strains_percent": [1.2, -4.6], "area_angstrom2": 84.7, "formula": "Al112P52Ti24", "electron_barrier_eV": 0.65, "hole_barrier_eV": 1.61, "interface_energy_J_per_m2": 1.52, "k_mesh": [4, 2, 1], "largest_force_eV_per_angstrom": 0.067, "relaxation_settled": true, "thickest_mixed_layer_angstrom": 0.0, "contact_atoms": 84, "contact_atoms_over_3.6_angstrom_from_the_semiconductors": 60, "structure_from_the_learned_potential": {"lattice_angstrom": [[7.738, 0.0, 0.0], [0.0, 10.944, 0.0], [1.899, 5.464, 40.696]], "species": ["Al", "Al", "Al", "Al", "Al", "Al", "Al", "Al", "Al", "Al", "Al", "Al", "Al", "Al", "Al", "Al", "Ti", "Ti", "Ti", "Ti", "Al", "Al", "Ti", "Ti", "P", "P", "Al", "Al", "Al", "Al", "P", "P", "P", "P", "Al", "Al", "P", "P", "Al", "Al", "Al", "Al", "Al", "Al", "P", "P", "P", "P", "Al", "P", "Al", "P", "Al", "P", "Al", "P", "Al", "P", "Al", "P", "Al", "P", "Al", "P", "Al", "P", "Al", "P", "Al", "P", "Al", "P", "Al", "P", "Al", "P", "Al", "P", "Al", "P", "Al", "P", "Al", "P", "Al", "P", "Al", "P", "Al", "P", "Al", "P", "Al", "P", "Al", "P", "Al", "P", "Al", "P", "Al", "P", "Al", "P", "P", "P", "P", "P", "Al", "Al", "Al", "Al", "Al", "Al", "P", "P", "Al", "Al", "P", "P", "P", "P", "Al", "Al", "Al", "Al", "P", "P", "Ti", "Ti", "Al", "Al", "Ti", "Ti", "Ti", "Ti", "Al", "Al", "Al", "Al", "Al", "Al", "Al", "Al", "Al", "Al", "Al", "Al", "Al", "Al", "Al", "Al", "Ti", "Ti", "Ti", "Ti", "Ti", "Ti", "Al", "Al", "Al", "Al", "Al", "Al", "Al", "Al", "Al", "Al", "Al", "Al", "Al", "Al", "Al", "Al", "Al", "Al", "Ti", "Ti", "Ti", "Ti", "Ti", "Ti", "Al", "Al", "Al", "Al", "Al", "Al"], "cartesian_positions_angstrom": [[5.826, 5.913, -16.107], [1.956, 5.913, -16.107], [3.891, 7.73, -16.061], [7.76, 7.73, -16.061], [1.956, 9.585, -16.033], [5.825, 9.585, -16.033], [5.825, 2.245, -16.02], [1.956, 2.245, -16.02], [7.76, 4.091, -16.033], [3.891, 4.091, -16.033], [7.76, 0.449, -15.948], [3.891, 0.449, -15.948], [5.824, 7.69, -14.099], [1.955, 7.69, -14.099], [5.827, 4.158, -14.049], [1.957, 4.158, -14.049], [0.024, 5.893, -13.858], [3.893, 5.893, -13.858], [3.892, 2.355, -13.823], [7.762, 2.355, -13.823], [5.826, 0.467, -13.79], [1.956, 0.467, -13.79], [3.89, 9.497, -13.803], [7.759, 9.497, -13.803], [7.755, 4.158, -11.894], [3.886, 4.158, -11.894], [1.951, 2.55, -11.709], [5.82, 2.55, -11.709], [1.946, 8.339, -11.547], [5.816, 8.339, -11.547], [3.881, 9.707, -11.417], [7.75, 9.707, -11.417], [1.94, 6.761, -9.763], [5.81, 6.761, -9.763], [7.743, 5.384, -9.789], [3.874, 5.384, -9.789], [1.945, 1.439, -9.613], [5.814, 1.439, -9.613], [7.749, 11.034, -9.528], [3.88, 11.034, -9.528], [1.94, 8.158, -7.783], [5.81, 8.158, -7.783], [5.81, 2.789, -7.689], [1.941, 2.789, -7.69], [3.875, 4.136, -7.764], [7.745, 4.136, -7.764], [0.006, 9.539, -7.716], [3.876, 9.539, -7.716], [0.002, -0.012, -5.79], [5.808, 6.842, -5.814], [0.003, 5.485, -5.801], [5.807, 1.363, -5.806], [3.872, -0.012, -5.79], [1.938, 6.842, -5.814], [3.873, 5.485, -5.801], [1.938, 1.363, -5.806], [1.935, 2.736, -3.869], [0.0, 9.576, -3.869], [1.935, 8.208, -3.869], [0.0, 4.104, -3.869], [5.804, 2.736, -3.869], [3.869, 9.576, -3.869], [5.804, 8.208, -3.869], [3.869, 4.104, -3.869], [3.869, 5.472, -1.935], [1.935, 1.368, -1.935], [3.869, 10.944, -1.935], [1.935, 6.84, -1.935], [0.0, 5.472, -1.935], [5.804, 1.368, -1.935], [0.0, 10.944, -1.935], [5.804, 6.84, -1.935], [5.804, 8.208, 0.0], [3.869, 4.104, 0.0], [5.804, 2.736, 0.0], [3.869, 9.576, 0.0], [1.935, 8.208, 0.0], [0.0, 4.104, 0.0], [1.935, 2.736, 0.0], [0.0, 9.576, 0.0], [0.0, 0.0, 1.935], [5.804, 6.84, 1.935], [0.0, 5.472, 1.935], [5.804, 1.368, 1.935], [3.869, 0.0, 1.935], [1.935, 6.84, 1.935], [3.869, 5.472, 1.935], [1.935, 1.368, 1.935], [1.935, 2.736, 3.869], [0.0, 9.576, 3.869], [1.935, 8.208, 3.869], [0.0, 4.104, 3.869], [5.804, 2.736, 3.869], [3.869, 9.576, 3.869], [5.804, 8.208, 3.869], [3.869, 4.104, 3.869], [3.865, 5.481, 5.805], [1.932, 1.36, 5.804], [3.866, -0.014, 5.791], [1.931, 6.838, 5.812], [-0.004, 5.481, 5.805], [5.801, 1.36, 5.804], [-0.003, -0.014, 5.791], [5.8, 6.838, 5.812], [7.733, 9.532, 7.712], [3.864, 9.532, 7.712], [3.863, 4.129, 7.765], [-0.007, 4.129, 7.765], [5.797, 2.782, 7.692], [1.928, 2.782, 7.692], [1.929, 8.151, 7.782], [5.798, 8.151, 7.782], [-0.008, 11.02, 9.528], [3.861, 11.02, 9.527], [5.796, 1.424, 9.61], [1.926, 1.424, 9.61], [7.728, 5.378, 9.79], [3.859, 5.378, 9.79], [1.925, 6.753, 9.76], [5.794, 6.753, 9.76], [7.729, 9.694, 11.415], [3.86, 9.694, 11.415], [1.925, 8.324, 11.549], [5.794, 8.324, 11.549], [5.793, 2.54, 11.701], [1.924, 2.54, 11.701], [-0.008, 4.142, 11.89], [3.861, 4.142, 11.89], [7.728, 9.486, 13.797], [3.859, 9.486, 13.797], [1.924, 0.462, 13.783], [5.794, 0.462, 13.783], [7.728, 2.346, 13.82], [3.859, 2.346, 13.82], [3.861, 5.886, 13.852], [-0.008, 5.886, 13.852], [5.794, 4.149, 14.049], [1.925, 4.149, 14.049], [1.925, 7.681, 14.099], [5.794, 7.681, 14.099], [7.726, 0.439, 15.943], [3.857, 0.439, 15.943], [7.727, 4.084, 16.03], [3.858, 4.084, 16.03], [1.923, 2.235, 16.014], [5.792, 2.235, 16.014], [1.923, 9.577, 16.029], [5.792, 9.577, 16.029], [7.727, 7.721, 16.058], [3.857, 7.721, 16.058], [5.792, 5.903, 16.105], [1.923, 5.903, 16.105], [1.923, 0.431, 18.163], [1.923, 7.735, 18.196], [1.923, 4.069, 18.179], [5.792, 0.431, 18.163], [5.792, 7.735, 18.196], [5.792, 4.069, 18.179], [3.856, 9.561, 18.184], [3.856, 5.9, 18.239], [3.856, 2.244, 18.178], [7.725, 9.561, 18.184], [7.725, 5.9, 18.239], [7.726, 2.244, 18.178], [1.92, 9.549, 20.332], [1.92, 5.903, 20.349], [1.92, 2.258, 20.324], [5.79, 9.549, 20.332], [5.79, 5.903, 20.349], [5.79, 2.258, 20.324], [3.856, 0.431, 20.345], [3.856, 7.73, 20.369], [3.856, 4.077, 20.362], [7.725, 0.431, 20.345], [7.725, 7.73, 20.369], [7.725, 4.077, 20.362], [7.726, 2.263, 22.497], [7.726, 9.541, 22.515], [7.726, 5.904, 22.53], [3.856, 2.263, 22.497], [3.856, 9.541, 22.515], [3.857, 5.904, 22.53], [1.92, 0.429, 22.456], [1.921, 7.716, 22.515], [1.921, 4.09, 22.51], [5.79, 0.429, 22.456], [5.79, 7.716, 22.515], [5.79, 4.09, 22.51]]}, "structure_relaxed_in_r2scan": {"lattice_angstrom": [[7.738, 0.0, 0.0], [0.0, 10.944, 0.0], [1.904, 5.483, 40.655]], "species": ["Al", "Al", "Al", "Al", "Al", "Al", "Al", "Al", "Al", "Al", "Al", "Al", "Al", "Al", "Al", "Al", "Ti", "Ti", "Ti", "Ti", "Al", "Al", "Ti", "Ti", "P", "P", "Al", "Al", "Al", "Al", "P", "P", "P", "P", "Al", "Al", "P", "P", "Al", "Al", "Al", "Al", "Al", "Al", "P", "P", "P", "P", "Al", "P", "Al", "P", "Al", "P", "Al", "P", "Al", "P", "Al", "P", "Al", "P", "Al", "P", "Al", "P", "Al", "P", "Al", "P", "Al", "P", "Al", "P", "Al", "P", "Al", "P", "Al", "P", "Al", "P", "Al", "P", "Al", "P", "Al", "P", "Al", "P", "Al", "P", "Al", "P", "Al", "P", "Al", "P", "Al", "P", "Al", "P", "Al", "P", "P", "P", "P", "P", "Al", "Al", "Al", "Al", "Al", "Al", "P", "P", "Al", "Al", "P", "P", "P", "P", "Al", "Al", "Al", "Al", "P", "P", "Ti", "Ti", "Al", "Al", "Ti", "Ti", "Ti", "Ti", "Al", "Al", "Al", "Al", "Al", "Al", "Al", "Al", "Al", "Al", "Al", "Al", "Al", "Al", "Al", "Al", "Ti", "Ti", "Ti", "Ti", "Ti", "Ti", "Al", "Al", "Al", "Al", "Al", "Al", "Al", "Al", "Al", "Al", "Al", "Al", "Al", "Al", "Al", "Al", "Al", "Al", "Ti", "Ti", "Ti", "Ti", "Ti", "Ti", "Al", "Al", "Al", "Al", "Al", "Al"], "cartesian_positions_angstrom": [[5.823, 5.894, -16.115], [1.953, 5.894, -16.115], [3.888, 7.698, -16.057], [7.757, 7.698, -16.057], [1.953, 9.559, -16.021], [5.822, 9.559, -16.021], [5.822, 2.212, -15.996], [1.953, 2.213, -15.996], [7.757, 4.069, -16.027], [3.888, 4.069, -16.027], [7.757, 0.421, -15.927], [3.888, 0.421, -15.927], [5.822, 7.652, -14.109], [1.953, 7.652, -14.109], [5.822, 4.159, -14.062], [1.953, 4.159, -14.062], [0.018, 5.888, -13.83], [3.888, 5.888, -13.83], [3.887, 2.342, -13.807], [7.756, 2.342, -13.807], [5.822, 0.438, -13.723], [1.953, 0.438, -13.723], [3.887, 9.448, -13.775], [7.756, 9.448, -13.775], [7.754, 4.124, -11.894], [3.884, 4.124, -11.894], [1.95, 2.563, -11.688], [5.819, 2.563, -11.688], [1.946, 8.374, -11.593], [5.815, 8.374, -11.593], [3.88, 9.737, -11.415], [7.749, 9.737, -11.415], [1.943, 6.795, -9.8], [5.812, 6.795, -9.8], [7.746, 5.413, -9.813], [3.877, 5.413, -9.813], [1.944, 1.442, -9.614], [5.813, 1.442, -9.614], [7.748, 11.04, -9.522], [3.878, 11.04, -9.522], [1.94, 8.157, -7.807], [5.81, 8.157, -7.807], [5.81, 2.803, -7.705], [1.941, 2.803, -7.705], [3.875, 4.157, -7.779], [7.744, 4.157, -7.779], [0.006, 9.538, -7.717], [3.875, 9.538, -7.717], [0.003, -0.01, -5.802], [5.807, 6.848, -5.818], [0.003, 5.486, -5.812], [5.807, 1.372, -5.808], [3.872, -0.01, -5.801], [1.938, 6.848, -5.818], [3.872, 5.486, -5.812], [1.938, 1.372, -5.808], [1.935, 2.736, -3.869], [0.0, 9.576, -3.869], [1.935, 8.208, -3.869], [0.0, 4.104, -3.869], [5.804, 2.736, -3.869], [3.869, 9.576, -3.869], [5.804, 8.208, -3.869], [3.869, 4.104, -3.869], [3.869, 5.472, -1.935], [1.935, 1.368, -1.935], [3.869, 10.944, -1.935], [1.935, 6.84, -1.935], [0.0, 5.472, -1.935], [5.804, 1.368, -1.935], [0.0, 10.944, -1.935], [5.804, 6.84, -1.935], [5.804, 8.208, 0.0], [3.869, 4.104, 0.0], [5.804, 2.736, 0.0], [3.869, 9.576, 0.0], [1.935, 8.208, 0.0], [0.0, 4.104, 0.0], [1.935, 2.736, 0.0], [0.0, 9.576, 0.0], [0.0, 0.0, 1.935], [5.804, 6.84, 1.935], [0.0, 5.472, 1.935], [5.804, 1.368, 1.935], [3.869, 0.0, 1.935], [1.935, 6.84, 1.935], [3.869, 5.472, 1.935], [1.935, 1.368, 1.935], [1.935, 2.736, 3.869], [0.0, 9.576, 3.869], [1.935, 8.208, 3.869], [0.0, 4.104, 3.869], [5.804, 2.736, 3.869], [3.869, 9.576, 3.869], [5.804, 8.208, 3.869], [3.869, 4.104, 3.869], [3.866, 5.485, 5.813], [1.932, 1.371, 5.809], [3.867, -0.011, 5.802], [1.932, 6.846, 5.818], [-0.003, 5.485, 5.813], [5.802, 1.371, 5.809], [-0.002, -0.011, 5.802], [5.801, 6.846, 5.818], [7.734, 9.537, 7.718], [3.865, 9.537, 7.718], [3.865, 4.155, 7.78], [-0.005, 4.155, 7.78], [5.799, 2.8, 7.707], [1.93, 2.8, 7.707], [1.93, 8.155, 7.807], [5.799, 8.155, 7.807], [-0.006, 11.038, 9.525], [3.863, 11.038, 9.525], [5.798, 1.44, 9.618], [1.928, 1.44, 9.618], [7.732, 5.411, 9.814], [3.863, 5.411, 9.814], [1.928, 6.793, 9.8], [5.798, 6.793, 9.8], [7.73, 9.734, 11.419], [3.861, 9.734, 11.419], [1.926, 8.37, 11.594], [5.796, 8.37, 11.594], [5.795, 2.564, 11.691], [1.926, 2.564, 11.691], [-0.009, 4.124, 11.896], [3.861, 4.124, 11.896], [7.728, 9.451, 13.78], [3.859, 9.451, 13.78], [1.924, 0.441, 13.727], [5.794, 0.441, 13.727], [7.728, 2.346, 13.813], [3.859, 2.346, 13.813], [3.859, 5.892, 13.835], [-0.011, 5.892, 13.835], [5.793, 4.163, 14.067], [1.924, 4.163, 14.067], [1.924, 7.656, 14.114], [5.794, 7.656, 14.115], [7.727, 0.426, 15.934], [3.858, 0.426, 15.934], [7.727, 4.075, 16.034], [3.858, 4.075, 16.034], [1.924, 2.217, 16.003], [5.793, 2.217, 16.003], [1.924, 9.563, 16.029], [5.793, 9.563, 16.029], [7.727, 7.704, 16.064], [3.858, 7.704, 16.064], [5.793, 5.899, 16.122], [1.923, 5.899, 16.122], [1.923, 0.423, 18.149], [1.923, 7.729, 18.187], [1.923, 4.056, 18.174], [5.792, 0.423, 18.149], [5.792, 7.729, 18.187], [5.792, 4.056, 18.174], [3.858, 9.555, 18.184], [3.858, 5.889, 18.235], [3.858, 2.233, 18.169], [7.727, 9.555, 18.184], [7.727, 5.889, 18.235], [7.727, 2.233, 18.169], [1.923, 9.542, 20.323], [1.923, 5.895, 20.334], [1.923, 2.251, 20.309], [5.792, 9.542, 20.323], [5.792, 5.895, 20.334], [5.792, 2.251, 20.309], [3.857, 0.423, 20.332], [3.857, 7.723, 20.357], [3.857, 4.069, 20.343], [7.726, 0.423, 20.332], [7.726, 7.723, 20.357], [7.726, 4.069, 20.343], [7.726, 2.26, 22.478], [7.726, 9.53, 22.49], [7.726, 5.898, 22.515], [3.857, 2.26, 22.478], [3.857, 9.53, 22.49], [3.857, 5.898, 22.515], [1.922, 0.42, 22.43], [1.923, 7.708, 22.497], [1.922, 4.086, 22.482], [5.792, 0.42, 22.43], [5.792, 7.708, 22.497], [5.792, 4.086, 22.482]]}}, {"contact_face": "(112)", "contact_strains_percent": [6.1, -2.9], "area_angstrom2": 84.7, "formula": "Al114P60Ti18", "electron_barrier_eV": 0.56, "hole_barrier_eV": 1.7, "interface_energy_J_per_m2": 1.41, "k_mesh": [4, 2, 1], "largest_force_eV_per_angstrom": 0.062, "relaxation_settled": true, "thickest_mixed_layer_angstrom": 0.0, "contact_atoms": 72, "contact_atoms_over_3.6_angstrom_from_the_semiconductors": 48, "structure_from_the_learned_potential": {"lattice_angstrom": [[-7.738, 0.0, 0.0], [-3.869, -10.944, 0.0], [3.722, 3.21, 42.917]], "species": ["Al", "Al", "Al", "Al", "Al", "Al", "Ti", "Al", "Ti", "Al", "Al", "Ti", "Al", "Al", "Al", "Al", "Al", "Al", "Ti", "Al", "Ti", "Ti", "Al", "Al", "P", "P", "P", "Al", "Al", "Al", "Al", "P", "Al", "Al", "P", "Al", "P", "P", "P", "Al", "P", "P", "P", "P", "Al", "Al", "Al", "Al", "Al", "Al", "Al", "Al", "P", "P", "P", "P", "Al", "P", "Al", "P", "Al", "P", "Al", "P", "Al", "P", "Al", "P", "Al", "P", "Al", "P", "Al", "P", "Al", "P", "Al", "P", "Al", "P", "Al", "P", "Al", "P", "Al", "P", "Al", "P", "Al", "P", "Al", "P", "Al", "P", "Al", "P", "Al", "P", "Al", "P", "Al", "P", "Al", "P", "Al", "P", "Al", "P", "Al", "P", "Al", "P", "P", "P", "P", "P", "Al", "Al", "Al", "Al", "Al", "Al", "Al", "Al", "P", "P", "P", "P", "Al", "P", "P", "P", "P", "Al", "Al", "Al", "P", "Al", "Al", "Al", "Al", "P", "P", "P", "Al", "Al", "Ti", "Al", "Ti", "Ti", "Al", "Al", "Al", "Al", "Al", "Al", "Ti", "Al", "Ti", "Ti", "Al", "Al", "Al", "Al", "Al", "Al", "Al", "Al", "Al", "Al", "Al", "Ti", "Ti", "Ti", "Al", "Al", "Al", "Al", "Al", "Al", "Al", "Al", "Al", "Ti", "Ti", "Ti", "Al", "Al", "Al", "Al", "Al", "Al"], "cartesian_positions_angstrom": [[-4.554, -8.716, -18.141], [-5.497, -6.016, -18.112], [-7.38, -0.559, -18.105], [-7.394, -7.825, -18.11], [-8.394, -5.096, -18.099], [-4.56, -1.42, -18.053], [-6.473, -10.565, -18.05], [-1.64, -2.36, -18.028], [-2.57, -6.919, -18.031], [-3.572, -4.152, -18.005], [-9.411, -9.618, -18.012], [-6.492, -3.245, -17.96], [-4.761, -10.434, -16.003], [-3.796, -5.936, -15.934], [-6.608, -5.028, -15.892], [-7.665, -9.452, -15.868], [-8.487, -6.844, -15.82], [-2.86, -1.375, -15.802], [-5.637, -7.805, -15.815], [-10.581, -8.62, -15.766], [-1.774, -4.197, -15.756], [-5.666, -0.378, -15.765], [-7.719, -2.146, -15.674], [-4.823, -3.076, -15.663], [-5.806, -9.483, -13.751], [-9.739, -9.605, -13.648], [-5.746, -4.073, -13.543], [-3.84, -0.072, -13.564], [-7.752, -0.122, -13.546], [-7.813, -5.368, -13.495], [-3.79, -5.388, -13.426], [-1.925, -3.925, -13.369], [-5.761, -8.227, -11.702], [-9.638, -8.26, -11.654], [-7.718, -6.88, -11.682], [-5.817, -2.704, -11.602], [-3.812, -6.892, -11.616], [-3.892, -1.325, -11.565], [-7.75, -1.347, -11.551], [-1.952, -2.656, -11.455], [-5.798, -9.552, -9.719], [-5.796, -4.125, -9.708], [-9.656, -9.559, -9.679], [-1.93, -4.128, -9.63], [-7.731, -5.497, -9.703], [-3.858, -5.498, -9.672], [-7.729, 0.039, -9.636], [-3.861, 0.027, -9.631], [-5.799, -2.745, -7.752], [-5.801, -8.204, -7.75], [-9.668, -8.188, -7.734], [-1.925, -2.739, -7.708], [-7.73, -6.836, -7.753], [-7.73, -1.369, -7.737], [-3.862, -1.377, -7.733], [-3.87, -6.841, -7.732], [-7.731, -5.472, -5.8], [-9.669, -9.573, -5.815], [-3.871, -5.468, -5.793], [-5.802, -9.576, -5.82], [-3.868, 0.001, -5.796], [-5.802, -4.1, -5.814], [0.004, 0.003, -5.796], [-1.93, -4.111, -5.794], [-5.804, -2.736, -3.869], [-7.738, -6.84, -3.869], [-1.935, -2.736, -3.869], [-3.869, -6.84, -3.869], [-5.804, -8.208, -3.869], [-3.869, -1.368, -3.869], [-9.673, -8.208, -3.869], [-7.738, -1.368, -3.869], [-3.869, 0.0, -1.935], [-5.804, -4.104, -1.935], [0.0, 0.0, -1.935], [-1.935, -4.104, -1.935], [-3.869, -5.472, -1.935], [-5.804, -9.576, -1.935], [-7.738, -5.472, -1.935], [-9.673, -9.576, -1.935], [-5.804, -8.208, 0.0], [-3.869, -1.368, 0.0], [-9.673, -8.208, 0.0], [-7.738, -1.368, 0.0], [-1.935, -2.736, 0.0], [-3.869, -6.84, 0.0], [-5.804, -2.736, 0.0], [-7.738, -6.84, 0.0], [-3.869, -5.472, 1.935], [-5.804, -9.576, 1.935], [-7.738, -5.472, 1.935], [-9.673, -9.576, 1.935], [0.0, 0.0, 1.935], [-1.935, -4.104, 1.935], [-3.869, 0.0, 1.935], [-5.804, -4.104, 1.935], [-1.935, -2.736, 3.869], [-3.869, -6.84, 3.869], [-5.804, -2.736, 3.869], [-7.738, -6.84, 3.869], [-9.673, -8.208, 3.869], [-7.738, -1.368, 3.869], [-5.804, -8.208, 3.869], [-3.869, -1.368, 3.869], [-0.006, -0.002, 5.8], [-1.938, -4.105, 5.812], [-3.871, -0.0, 5.796], [-5.807, -4.116, 5.792], [-7.747, -5.475, 5.798], [-9.677, -9.58, 5.818], [-3.869, -5.474, 5.799], [-5.807, -9.576, 5.813], [-3.872, -1.38, 7.73], [-7.753, -6.85, 7.737], [-3.874, -6.845, 7.744], [-7.743, -1.38, 7.74], [-5.808, -2.745, 7.706], [-5.811, -8.2, 7.738], [-9.684, -8.215, 7.753], [-1.94, -2.751, 7.752], [-3.876, 0.019, 9.631], [-7.751, 0.006, 9.653], [-7.748, -5.503, 9.674], [-3.881, -5.502, 9.687], [-5.818, -4.136, 9.625], [-5.807, -9.576, 9.68], [-1.948, -4.128, 9.709], [-9.682, -9.573, 9.717], [-5.838, -2.685, 11.466], [-3.912, -1.35, 11.548], [-7.788, -1.364, 11.587], [-7.696, -6.891, 11.621], [-3.865, -6.908, 11.638], [-1.99, -2.726, 11.621], [-5.793, -8.272, 11.65], [-9.641, -8.234, 11.687], [-5.768, -3.966, 13.38], [-7.674, -5.378, 13.426], [-3.956, -5.478, 13.502], [-3.919, -0.125, 13.55], [-7.775, -0.063, 13.552], [-1.932, -4.115, 13.55], [-5.896, -9.598, 13.646], [-9.76, -9.458, 13.757], [-3.937, -2.181, 15.672], [-8.817, -3.083, 15.664], [-2.078, -0.274, 15.776], [-6.822, -8.586, 15.757], [-9.783, -7.695, 15.789], [-5.924, -4.038, 15.782], [-6.903, -1.35, 15.82], [-4.855, -6.771, 15.835], [-3.879, -9.557, 15.876], [-7.729, -6.006, 15.927], [-2.965, -4.934, 15.942], [-8.736, -10.383, 15.972], [-5.105, -8.509, 18.016], [-2.219, -2.145, 17.975], [-5.147, -1.206, 18.024], [-8.977, -4.858, 18.015], [-7.063, -3.039, 18.081], [-0.325, -0.309, 18.071], [-6.038, -5.791, 18.074], [-3.17, -6.686, 18.119], [-9.966, -9.402, 18.096], [-4.205, -3.909, 18.091], [-8.038, -7.616, 18.09], [-7.011, -10.358, 18.124], [-5.311, -2.938, 20.343], [-5.271, -10.259, 20.336], [-9.139, -6.613, 20.325], [-8.204, -9.338, 20.338], [-4.347, -5.675, 20.359], [-8.22, -2.039, 20.331], [-2.387, -3.884, 20.298], [-6.268, -0.229, 20.336], [-6.24, -7.54, 20.328], [-3.375, -1.142, 20.313], [-3.392, -8.408, 20.354], [-7.243, -4.784, 20.311], [-4.487, -0.143, 22.593], [-4.504, -7.425, 22.62], [-8.343, -3.789, 22.562], [-7.387, -6.534, 22.58], [-3.518, -2.885, 22.552], [-11.28, -10.17, 22.61], [-1.622, -1.032, 22.618], [-9.343, -8.35, 22.599], [-5.493, -4.674, 22.6], [-6.446, -9.268, 22.582], [-2.576, -5.616, 22.565], [-6.473, -1.936, 22.623]]}, "structure_relaxed_in_r2scan": {"lattice_angstrom": [[-7.738, 0.0, 0.0], [-3.869, -10.944, 0.0], [3.754, 3.246, 42.921]], "species": ["Al", "Al", "Al", "Al", "Al", "Al", "Ti", "Al", "Ti", "Al", "Al", "Ti", "Al", "Al", "Al", "Al", "Al", "Al", "Ti", "Al", "Ti", "Ti", "Al", "Al", "P", "P", "P", "Al", "Al", "Al", "Al", "P", "Al", "Al", "P", "Al", "P", "P", "P", "Al", "P", "P", "P", "P", "Al", "Al", "Al", "Al", "Al", "Al", "Al", "Al", "P", "P", "P", "P", "Al", "P", "Al", "P", "Al", "P", "Al", "P", "Al", "P", "Al", "P", "Al", "P", "Al", "P", "Al", "P", "Al", "P", "Al", "P", "Al", "P", "Al", "P", "Al", "P", "Al", "P", "Al", "P", "Al", "P", "Al", "P", "Al", "P", "Al", "P", "Al", "P", "Al", "P", "Al", "P", "Al", "P", "Al", "P", "Al", "P", "Al", "P", "Al", "P", "P", "P", "P", "P", "Al", "Al", "Al", "Al", "Al", "Al", "Al", "Al", "P", "P", "P", "P", "Al", "P", "P", "P", "P", "Al", "Al", "Al", "P", "Al", "Al", "Al", "Al", "P", "P", "P", "Al", "Al", "Ti", "Al", "Ti", "Ti", "Al", "Al", "Al", "Al", "Al", "Al", "Ti", "Al", "Ti", "Ti", "Al", "Al", "Al", "Al", "Al", "Al", "Al", "Al", "Al", "Al", "Al", "Ti", "Ti", "Ti", "Al", "Al", "Al", "Al", "Al", "Al", "Al", "Al", "Al", "Ti", "Ti", "Ti", "Al", "Al", "Al", "Al", "Al", "Al"], "cartesian_positions_angstrom": [[-4.593, -8.701, -18.148], [-5.51, -6.033, -18.131], [-7.403, -0.57, -18.091], [-7.429, -7.829, -18.128], [-8.418, -5.102, -18.099], [-4.609, -1.406, -18.054], [-6.502, -10.57, -18.062], [-1.646, -2.38, -18.04], [-2.592, -6.921, -18.048], [-3.615, -4.15, -17.994], [-9.424, -9.634, -18.022], [-6.527, -3.256, -17.979], [-4.782, -10.419, -16.009], [-3.837, -5.938, -15.921], [-6.625, -5.035, -15.938], [-7.705, -9.436, -15.894], [-8.497, -6.848, -15.833], [-2.908, -1.375, -15.84], [-5.68, -7.828, -15.817], [-10.597, -8.594, -15.78], [-1.79, -4.2, -15.753], [-5.683, -0.365, -15.76], [-7.756, -2.107, -15.664], [-4.908, -3.047, -15.64], [-5.77, -9.516, -13.746], [-9.722, -9.612, -13.666], [-5.731, -4.101, -13.523], [-3.818, -0.068, -13.582], [-7.71, -0.141, -13.555], [-7.784, -5.403, -13.521], [-3.75, -5.374, -13.443], [-1.87, -3.927, -13.362], [-5.736, -8.225, -11.717], [-9.626, -8.266, -11.674], [-7.7, -6.883, -11.678], [-5.812, -2.714, -11.615], [-3.791, -6.881, -11.63], [-3.886, -1.326, -11.583], [-7.732, -1.344, -11.545], [-1.938, -2.65, -11.46], [-5.789, -9.546, -9.721], [-5.788, -4.123, -9.702], [-9.648, -9.555, -9.684], [-1.922, -4.126, -9.632], [-7.722, -5.496, -9.72], [-3.85, -5.499, -9.692], [-7.721, 0.044, -9.648], [-3.854, 0.027, -9.656], [-5.794, -2.748, -7.76], [-5.798, -8.206, -7.761], [-9.662, -8.192, -7.746], [-1.922, -2.742, -7.717], [-7.727, -6.832, -7.756], [-7.726, -1.366, -7.74], [-3.858, -1.371, -7.741], [-3.866, -6.84, -7.739], [-7.73, -5.475, -5.811], [-9.668, -9.571, -5.812], [-3.869, -5.473, -5.806], [-5.8, -9.574, -5.816], [-3.866, -0.001, -5.807], [-5.8, -4.1, -5.809], [0.006, 0.0, -5.805], [-1.929, -4.11, -5.79], [-5.804, -2.736, -3.869], [-7.738, -6.84, -3.869], [-1.935, -2.736, -3.869], [-3.869, -6.84, -3.869], [-5.804, -8.208, -3.869], [-3.869, -1.368, -3.869], [-9.673, -8.208, -3.869], [-7.738, -1.368, -3.869], [-3.869, 0.0, -1.935], [-5.804, -4.104, -1.935], [0.0, 0.0, -1.935], [-1.935, -4.104, -1.935], [-3.869, -5.472, -1.935], [-5.804, -9.576, -1.935], [-7.738, -5.472, -1.935], [-9.673, -9.576, -1.935], [-5.804, -8.208, 0.0], [-3.869, -1.368, 0.0], [-9.673, -8.208, 0.0], [-7.738, -1.368, 0.0], [-1.935, -2.736, 0.0], [-3.869, -6.84, 0.0], [-5.804, -2.736, 0.0], [-7.738, -6.84, 0.0], [-3.869, -5.472, 1.935], [-5.804, -9.576, 1.935], [-7.738, -5.472, 1.935], [-9.673, -9.576, 1.935], [0.0, 0.0, 1.935], [-1.935, -4.104, 1.935], [-3.869, 0.0, 1.935], [-5.804, -4.104, 1.935], [-1.935, -2.736, 3.869], [-3.869, -6.84, 3.869], [-5.804, -2.736, 3.869], [-7.738, -6.84, 3.869], [-9.673, -8.208, 3.869], [-7.738, -1.368, 3.869], [-5.804, -8.208, 3.869], [-3.869, -1.368, 3.869], [-0.004, -0.003, 5.808], [-1.936, -4.103, 5.809], [-3.869, -0.002, 5.804], [-5.805, -4.113, 5.788], [-7.744, -5.476, 5.808], [-9.675, -9.578, 5.812], [-3.867, -5.476, 5.809], [-5.805, -9.573, 5.811], [-3.868, -1.374, 7.733], [-7.748, -6.846, 7.743], [-3.869, -6.841, 7.746], [-7.74, -1.375, 7.742], [-5.804, -2.744, 7.714], [-5.806, -8.201, 7.749], [-9.681, -8.215, 7.756], [-1.936, -2.752, 7.76], [-3.87, 0.025, 9.646], [-7.745, 0.009, 9.666], [-7.738, -5.5, 9.694], [-3.87, -5.497, 9.7], [-5.808, -4.13, 9.626], [-5.8, -9.568, 9.686], [-1.938, -4.124, 9.705], [-9.678, -9.567, 9.706], [-5.827, -2.675, 11.469], [-3.896, -1.344, 11.552], [-7.779, -1.357, 11.593], [-7.686, -6.888, 11.632], [-3.85, -6.894, 11.639], [-1.977, -2.73, 11.629], [-5.779, -8.266, 11.668], [-9.628, -8.233, 11.683], [-5.767, -3.976, 13.368], [-7.672, -5.369, 13.432], [-3.944, -5.479, 13.526], [-3.867, -0.131, 13.567], [-7.751, -0.057, 13.57], [-1.92, -4.125, 13.543], [-5.869, -9.596, 13.658], [-9.725, -9.49, 13.729], [-3.935, -2.184, 15.662], [-8.832, -3.124, 15.664], [-2.061, -0.289, 15.767], [-6.812, -8.615, 15.798], [-9.8, -7.701, 15.758], [-5.915, -4.033, 15.776], [-6.965, -1.34, 15.862], [-4.853, -6.777, 15.844], [-3.904, -9.524, 15.923], [-7.681, -6.066, 15.929], [-3.016, -4.889, 15.989], [-8.764, -10.381, 15.981], [-5.12, -8.488, 18.068], [-2.237, -2.152, 17.971], [-5.165, -1.218, 18.031], [-8.98, -4.855, 18.031], [-7.059, -3.059, 18.086], [-0.34, -0.305, 18.09], [-6.051, -5.782, 18.091], [-3.17, -6.682, 18.097], [-9.995, -9.388, 18.106], [-4.214, -3.897, 18.124], [-8.048, -7.609, 18.102], [-6.994, -10.382, 18.11], [-5.33, -2.924, 20.353], [-5.283, -10.245, 20.346], [-9.15, -6.604, 20.326], [-8.203, -9.338, 20.334], [-4.347, -5.679, 20.35], [-8.224, -2.039, 20.332], [-2.387, -3.879, 20.311], [-6.276, -0.221, 20.337], [-6.259, -7.52, 20.346], [-3.372, -1.141, 20.306], [-3.387, -8.401, 20.368], [-7.25, -4.783, 20.322], [-4.492, -0.124, 22.587], [-4.51, -7.402, 22.621], [-8.348, -3.766, 22.557], [-7.397, -6.507, 22.59], [-3.525, -2.858, 22.558], [-11.282, -10.147, 22.616], [-1.619, -1.012, 22.605], [-9.341, -8.332, 22.59], [-5.49, -4.655, 22.589], [-6.448, -9.248, 22.594], [-2.572, -5.609, 22.569], [-6.472, -1.914, 22.633]]}}], "notes_on_the_results": {"notes": ["the search could add or remove atoms at the chemical potentials given, as if from a reservoir, and the interface energy includes what that gained; had the two crystals been their only source, with pure elements left over, the same cells would give 1.51 J/m², or less if those elements reacted in turn"]}, "run_times": ["structure search with the learned potential PET-MAD, 5 runs (183 to 204 atoms): 537 to 1,093 s each on 16 vCPUs (AMD EPYC, Intel Xeon).", "r²SCAN relaxation in our DFT code, 3 runs (188 to 192 atoms): 119 to 173 s each on 16 vCPUs (AMD EPYC, Intel Xeon).", "r²SCAN single point in our DFT code (192 atoms): 666 s on 16 vCPUs (AMD EPYC).", "r²SCAN single point in our DFT code, 2 runs (188 to 192 atoms): 100 to 102 s each on 16 vCPUs (AMD EPYC)."]}